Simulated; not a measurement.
{"formula": "FeH2P3O10", "space_group": "P2_1/c", "property": "magnetic ground state among collinear orders", "method": {"name": "r²SCAN+U (U = 2.5 eV on Fe)", "program": "dft", "known_error": "On oxides and halides with a U in our tests, it told rightly whether a magnet has a net moment or is an antiferromagnet in 158 of 184, missed measured ordered moments by 0.3 μB on average, and gave an order to 10 of 11 that really have none. Its competing phases and elements may have used any of our builds. Put on one zero, their energies agreed within 0.13 meV per atom in nine of ten, but about one magnetic run in fifty ended in another state."}, "notes": ["The moments are spins alone, and a site's is that within a sphere whose radius is about 0.4 of its atom's shortest bond.", "A label such as O1 counts that element's sites, in the structure's order.", "In our tests on oxides, the gap in r²SCAN with a U missed measured ones by 0.5 eV on average, and was about as often too wide as too narrow."], "caution": "Some of these results are doubtful; see the notes after them.", "values": {"magnetic_order": "antiferromagnetic", "kind_of_order_is_decided_in_this_method": true, "net_moment_μB_per_formula_unit": 0.0, "site_moments_μB": {"Fe": [4.05, -4.05], "O1": [0.06, -0.06], "O2": [0.05, -0.05], "O3": [0.04, -0.04], "O7": [0.07, -0.07], "O9": [0.08, -0.08], "O10": [0.07, -0.07]}, "list_of_orders": [{"order": "the ground state's order (spins opposed in all of the Fe–Fe pairs at 5.16 Å, all at 5.58 Å, all at 6.14 Å and all at 6.86 Å)", "energy_meV_per_magnetic_atom": -5.8}, {"order": "spins opposed in all of the Fe–Fe pairs at 5.16 Å, all at 5.58 Å, none at 6.14 Å and none at 6.86 Å", "energy_meV_per_magnetic_atom": -5.1}, {"order": "spins opposed in none of the Fe–Fe pairs at 5.16 Å, all at 5.58 Å, all at 6.14 Å and none at 6.86 Å", "energy_meV_per_magnetic_atom": -4.4}, {"order": "spins opposed in all of the Fe–Fe pairs at 5.16 Å, half at 5.58 Å, half at 6.14 Å and all at 6.86 Å", "energy_meV_per_magnetic_atom": -3.8}, {"order": "parallel spins", "energy_meV_per_magnetic_atom": 0}]}, "structure": {"cell": {"a": 7.408, "b": 8.845, "c": 12.386, "beta": 112.93}, "sites": [["Fe", "4e", 0.2516, 0.0687, 0.2065], ["H", "4e", 0.2211, 0.1426, 0.4419], ["H", "4e", 0.2426, 0.6779, 0.8876], ["P", "4e", 0.1441, 0.108, 0.7917], ["P", "4e", 0.2084, 0.62, 0.4765], ["P", "4e", 0.352, 0.1077, 0.6325], ["O", "4e", 0.0098, 0.1424, 0.0755], ["O", "4e", 0.0716, 0.5742, 0.7528], ["O", "4e", 0.2002, 0.2282, 0.3149], ["O", "4e", 0.2044, 0.0831, 0.5048], ["O", "4e", 0.2281, 0.0392, 0.7032], ["O", "4e", 0.2594, 0.0201, 0.9093], ["O", "4e", 0.3018, 0.5827, 0.6043], ["O", "4e", 0.3184, 0.7417, 0.9547], ["O", "4e", 0.3973, 0.2288, 0.1654], ["O", "4e", 0.4711, 0.5087, 0.8409]], "relaxed_in": "r²SCAN+U (U = 2.5 eV on Fe)", "starting_structure": "a calculated one from the Materials Project"}, "ground_state": {"method": "r²SCAN+U", "program": "dft", "energy_above_hull_meV_per_atom": 0}, "notes_on_the_results": {"notes": ["By their coarse meshes of k-points, the list's energies can be several meV off.", "Spins are opposed in all of the Fe–Fe pairs at 5.16 Å and in all at 5.58 Å. The spins form alternating (100) layers, 3.4 Å apart.", "This is the lowest state found from 14 collinear starts. The list's distances and energies, per Fe, are from rougher runs with fewer k-points, on the structure relaxed from parallel spins. With the full k-points, and relaxed only where that promised a gain, this state lies 5.8 meV per Fe below parallel spins. Relaxing this order promised next to no gain, so its structure is the one to which the parallel start relaxed. The list leaves out further states, from −3.7 up."]}}